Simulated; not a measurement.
{"material": "monolayer SnS on Sb(01-12)", "family": "contacts to monolayer semiconductors", "design": {"channel": "SnS", "contact": "Sb", "face": "(01-12)"}, "system": "monolayer SnS on Sb(01-12)", "channel": "SnS", "contact": "Sb", "contact_structure": "arsenic type", "contact_face": "(01-12)", "method": "One unstrained sheet on a slab of the contact, relaxed in r²SCAN+rVV10 by our DFT code, with 0.1 eV of Gaussian smearing, from a structure that the learned potential PET-MAD had chosen and relaxed. The Fermi level and the electrostatic potential are from r²SCAN+rVV10 single points in our DFT code. The work of separation is from r²SCAN+rVV10 single points on the whole and its two parts, in our DFT code. The free sheet's HSE06 band edges, from our DFT code, with corrections for spin–orbit coupling and the k-mesh from r²SCAN+rVV10 in VASP 6.6.1 (our patched build), are placed by the electrostatic potential at the sheet's innermost atoms. The values are the cells' weighted mean.", "check_against_measurements": {"summary": "Against published spectra of 18 monolayers on clean conductors (such as those of Bruix et al.), hole barriers were 0.20 eV off (root mean square, and 0.64 at worst), and the change from one channel to another 0.13 eV off, while three monolayer transistors' electron barriers (Xing et al. and Liu et al.) were 0.16 to 0.63 eV under the calculated ones. The change from one contact to another is much less sure: in those spectra it was 0.23 eV off, no better than predicting no change (0.20), and in devices, mostly of thicker flakes that were calculated as one sheet, it was 0.34 eV off against 0.42, a gain that rests on one laboratory's series, with only 5 of 14 large calculated changes measured at half their size or more. One more measured contact gave no result, as its relaxation didn't settle. A later comparison, with one spectrum each of MoSSe, WSSe, PtTe₂, phosphorene, arsenene and PbI₂ (such as that of Sakano et al.), was worse: their hole barriers were 0.38 eV off (0.73 for phosphorene), and a change of channel 0.41 eV, against 0.73 for predicting none. Beyond those, only the dichalcogenides of Mo and W, PtSe₂, InSe and GaSe were compared. The other properties, the metallic compounds and most of the other contacts weren't.", "properties": {"electron barrier": {"bar": "missed, with an error of 0.23 eV in a change of contact in spectra, against 0.20 for predicting no change, though it met the bar in devices and, over all the spectra, for a change of channel", "least_change_taken_as_resolved": "0.45 eV"}, "hole barrier": {"bar": "missed, with an error of 0.23 eV in a change of contact in spectra, against 0.20 for predicting no change, though it met the bar in devices and, over all the spectra, for a change of channel", "least_change_taken_as_resolved": "0.45 eV"}}, "failed": {"a barrier's change between two contacts, against spectra": "an error in a change of 0.23 eV, against a bar of 0.40 and 0.20 for predicting no change, though it beat that against devices"}}, "limits": "This is an ideal, clean and static contact to an undoped sheet, unlike a metal that is evaporated straight onto one. The free sheet's edges are moved rigidly, which leaves out the contact's screening of the gap and the mixing of their states. Barriers read from transistors can be far lower. Only pure Fe, Co and Ni have spin, and no charge density wave is looked for, though a contact's free top layer can relax into one. The sheet can shift one thin slab's work function by up to about 0.3 eV.", "definitions": "The electron barrier is the sheet's conduction edge less the Fermi level, and the hole barrier the Fermi level less its valence edge. The spacing is between the two facing planes of atoms. Each element of the sheet's lower face counts as a plane of its own, and the spacing is to the mean height of whichever lies lower. The work of separation parts the two without letting either relax.", "free_sheet": {"structure": "puckered", "lattice_A": [3.959, 4.351], "ionisation_energy_eV": 5.134, "electron_affinity_eV": 2.996}, "values": {"electron_barrier_eV": 1.026, "hole_barrier_eV": 1.111, "work_function_of_slab_underside_eV": 4.229, "vacuum_level_change_on_adding_sheet_eV": -0.138, "rigid_work_of_separation_J_per_m2": 0.424, "spacing_between_outer_planes_A": 3.211}, "cells": [{"contact_thickness": "8 planes", "contact_strains": [0.0054, -0.0014], "area_A2": 137.8, "weight": 0.5, "values": {"electron_barrier_eV": 0.916, "hole_barrier_eV": 1.221, "work_function_of_slab_underside_eV": 4.132, "vacuum_level_change_on_adding_sheet_eV": -0.149, "rigid_work_of_separation_J_per_m2": 0.424, "spacing_between_outer_planes_A": 3.165}, "largest_force_eV_per_A": 0.01, "structure_from_learned_potential": {"cell_A": [[0.0, 4.351, 0.0], [-31.675, 0.0, 0.0], [0.0, 0.0, 29.398]], "symbols": ["Sn", "Sn", "S", "S", "Sn", "Sn", "S", "S", "Sn", "Sn", "S", "S", "Sn", "Sn", "S", "S", "Sn", "Sn", "S", "S", "Sn", "Sn", "S", "S", "Sn", "Sn", "S", "S", "Sn", "Sn", "S", "S", "Sb", "Sb", "Sb", "Sb", "Sb", "Sb", "Sb", "Sb", "Sb", "Sb", "Sb", "Sb", "Sb", "Sb", "Sb", "Sb", "Sb", "Sb", "Sb", "Sb", "Sb", "Sb", "Sb", "Sb", "Sb", "Sb", "Sb", "Sb", "Sb", "Sb", "Sb", "Sb", "Sb", "Sb", "Sb", "Sb", "Sb", "Sb", "Sb", "Sb", "Sb", "Sb", "Sb", "Sb", "Sb", "Sb", "Sb", "Sb", "Sb", "Sb", "Sb", "Sb", "Sb", "Sb", "Sb", "Sb"], "positions_A": [[-28.83, 4.061, 19.358], [-26.813, 6.248, 22.208], [-28.803, 4.483, 21.918], [-26.864, 6.638, 19.643], [-24.833, 4.036, 19.28], [-22.863, 6.243, 22.178], [-24.835, 4.477, 21.834], [-22.85, 6.634, 19.614], [-20.838, 4.032, 19.294], [-18.905, 6.251, 22.223], [-20.865, 4.48, 21.84], [-18.845, 6.638, 19.659], [-16.871, 4.049, 19.365], [-14.944, 6.269, 22.3], [-16.899, 4.494, 21.908], [-14.874, 6.646, 19.732], [-12.924, 4.07, 19.454], [-10.98, 6.284, 22.372], [-12.942, 4.507, 21.998], [-10.933, 6.654, 19.8], [-8.986, 4.094, 19.514], [-7.016, 6.286, 22.398], [-8.993, 4.513, 22.062], [-7.018, 6.656, 19.821], [-5.048, 4.091, 19.518], [-3.055, 6.272, 22.378], [-5.048, 4.506, 22.07], [-3.102, 6.648, 19.805], [-1.112, 4.082, 19.465], [0.908, 6.258, 22.303], [-1.093, 4.494, 22.023], [0.834, 6.641, 19.736], [-27.325, -0.001, 16.125], [-22.797, 0.005, 16.123], [-18.261, 0.008, 16.14], [-13.732, 0.006, 16.154], [-9.205, -0.004, 16.16], [-4.686, -0.009, 16.154], [-0.168, -0.004, 16.141], [-2.75, 2.16, 16.142], [-29.912, 2.165, 16.138], [-25.397, 2.166, 16.132], [-20.869, 2.17, 16.125], [-16.33, 2.172, 16.122], [-11.796, 2.17, 16.127], [-7.266, 2.164, 16.136], [-25.086, 2.175, 13.267], [-20.561, 2.175, 13.267], [-16.036, 2.175, 13.267], [-11.511, 2.175, 13.267], [-6.986, 2.175, 13.267], [-2.461, 2.175, 13.267], [-29.611, 2.175, 13.267], [-0.515, 0.0, 13.257], [-27.664, 0.0, 13.257], [-23.139, 0.0, 13.257], [-18.614, 0.0, 13.257], [-14.089, 0.0, 13.257], [-9.564, 0.0, 13.257], [-5.04, 0.0, 13.257], [-23.022, 0.0, 9.862], [-18.497, 0.0, 9.862], [-13.972, 0.0, 9.862], [-9.448, 0.0, 9.862], [-4.923, 0.0, 9.862], [-0.398, 0.0, 9.862], [-27.547, 0.0, 9.862], [-30.126, 2.175, 9.851], [-25.601, 2.175, 9.851], [-21.076, 2.175, 9.851], [-16.551, 2.175, 9.851], [-12.026, 2.175, 9.851], [-7.501, 2.175, 9.851], [-2.976, 2.175, 9.851], [-20.959, 2.175, 7.001], [-16.434, 2.175, 7.001], [-11.909, 2.175, 7.001], [-7.384, 2.175, 7.001], [-2.859, 2.175, 7.001], [-30.009, 2.175, 7.001], [-25.484, 2.175, 7.001], [-28.062, 0.0, 7.0], [-23.537, 0.0, 7.0], [-19.012, 0.0, 7.0], [-14.487, 0.0, 7.0], [-9.962, 0.0, 7.0], [-5.437, 0.0, 7.0], [-0.912, 0.0, 7.0]]}, "structure_after_dft": {"cell_A": [[0.0, 4.351, 0.0], [-31.675, 0.0, 0.0], [0.0, 0.0, 29.398]], "symbols": ["Sn", "Sn", "S", "S", "Sn", "Sn", "S", "S", "Sn", "Sn", "S", "S", "Sn", "Sn", "S", "S", "Sn", "Sn", "S", "S", "Sn", "Sn", "S", "S", "Sn", "Sn", "S", "S", "Sn", "Sn", "S", "S", "Sb", "Sb", "Sb", "Sb", "Sb", "Sb", "Sb", "Sb", "Sb", "Sb", "Sb", "Sb", "Sb", "Sb", "Sb", "Sb", "Sb", "Sb", "Sb", "Sb", "Sb", "Sb", "Sb", "Sb", "Sb", "Sb", "Sb", "Sb", "Sb", "Sb", "Sb", "Sb", "Sb", "Sb", "Sb", "Sb", "Sb", "Sb", "Sb", "Sb", "Sb", "Sb", "Sb", "Sb", "Sb", "Sb", "Sb", "Sb", "Sb", "Sb", "Sb", "Sb", "Sb", "Sb", "Sb", "Sb"], "positions_A": [[-28.852, 4.057, 19.323], [-26.808, 6.239, 22.219], [-28.804, 4.504, 21.876], [-26.873, 6.663, 19.672], [-24.836, 4.032, 19.233], [-22.859, 6.231, 22.169], [-24.838, 4.49, 21.785], [-22.84, 6.647, 19.617], [-20.815, 4.031, 19.263], [-18.905, 6.23, 22.241], [-20.868, 4.482, 21.817], [-18.824, 6.638, 19.689], [-16.852, 4.053, 19.369], [-14.943, 6.245, 22.35], [-16.896, 4.489, 21.924], [-14.86, 6.648, 19.796], [-12.925, 4.079, 19.457], [-10.983, 6.269, 22.424], [-12.933, 4.509, 22.011], [-10.929, 6.672, 19.866], [-8.988, 4.095, 19.507], [-7.025, 6.277, 22.47], [-8.986, 4.527, 22.056], [-7.011, 6.689, 19.915], [-5.051, 4.099, 19.519], [-3.057, 6.263, 22.464], [-5.044, 4.531, 22.067], [-3.102, 6.688, 19.919], [-1.129, 4.087, 19.456], [0.913, 6.247, 22.361], [-1.09, 4.521, 22.007], [0.822, 6.677, 19.82], [-27.309, 0.002, 15.992], [-22.797, 0.005, 15.985], [-18.272, 0.005, 15.996], [-13.733, 0.002, 16.02], [-9.203, -0.0, 16.033], [-4.68, -0.002, 16.027], [-0.154, -0.001, 16.01], [-2.782, 2.166, 16.242], [-29.936, 2.167, 16.233], [-25.422, 2.17, 16.218], [-20.913, 2.172, 16.214], [-16.386, 2.172, 16.218], [-11.841, 2.169, 16.224], [-7.305, 2.166, 16.235], [-25.086, 2.175, 13.322], [-20.561, 2.175, 13.322], [-16.036, 2.175, 13.322], [-11.511, 2.175, 13.322], [-6.986, 2.175, 13.322], [-2.461, 2.175, 13.322], [-29.611, 2.175, 13.322], [-0.515, 0.0, 13.104], [-27.664, 0.0, 13.104], [-23.139, 0.0, 13.104], [-18.614, 0.0, 13.104], [-14.089, 0.0, 13.104], [-9.564, 0.0, 13.104], [-5.04, 0.0, 13.104], [-23.022, 0.0, 9.797], [-18.497, 0.0, 9.797], [-13.972, 0.0, 9.797], [-9.448, 0.0, 9.797], [-4.923, 0.0, 9.797], [-0.398, 0.0, 9.797], [-27.547, 0.0, 9.797], [-30.126, 2.175, 9.999], [-25.601, 2.175, 9.999], [-21.076, 2.175, 9.999], [-16.551, 2.175, 9.999], [-12.026, 2.175, 9.999], [-7.501, 2.175, 9.999], [-2.976, 2.175, 9.999], [-20.959, 2.175, 7.134], [-16.434, 2.175, 7.134], [-11.909, 2.175, 7.134], [-7.384, 2.175, 7.134], [-2.859, 2.175, 7.134], [-30.009, 2.175, 7.134], [-25.484, 2.175, 7.134], [-28.062, 0.0, 6.885], [-23.537, 0.0, 6.885], [-19.012, 0.0, 6.885], [-14.487, 0.0, 6.885], [-9.962, 0.0, 6.885], [-5.437, 0.0, 6.885], [-0.912, 0.0, 6.885]]}}, {"contact_thickness": "10 planes", "contact_strains": [0.0054, -0.0014], "area_A2": 137.8, "weight": 0.5, "values": {"electron_barrier_eV": 1.136, "hole_barrier_eV": 1.002, "work_function_of_slab_underside_eV": 4.327, "vacuum_level_change_on_adding_sheet_eV": -0.128, "rigid_work_of_separation_J_per_m2": 0.424, "spacing_between_outer_planes_A": 3.258}, "largest_force_eV_per_A": 0.018, "structure_from_learned_potential": {"cell_A": [[0.0, 4.351, 0.0], [-31.675, 0.0, 0.0], [0.0, 0.0, 32.404]], "symbols": ["Sn", "Sn", "S", "S", "Sn", "Sn", "S", "S", "Sn", "Sn", "S", "S", "Sn", "Sn", "S", "S", "Sn", "Sn", "S", "S", "Sn", "Sn", "S", "S", "Sn", "Sn", "S", "S", "Sn", "Sn", "S", "S", "Sb", "Sb", "Sb", "Sb", "Sb", "Sb", "Sb", "Sb", "Sb", "Sb", "Sb", "Sb", "Sb", "Sb", "Sb", "Sb", "Sb", "Sb", "Sb", "Sb", "Sb", "Sb", "Sb", "Sb", "Sb", "Sb", "Sb", "Sb", "Sb", "Sb", "Sb", "Sb", "Sb", "Sb", "Sb", "Sb", "Sb", "Sb", "Sb", "Sb", "Sb", "Sb", "Sb", "Sb", "Sb", "Sb", "Sb", "Sb", "Sb", "Sb", "Sb", "Sb", "Sb", "Sb", "Sb", "Sb", "Sb", "Sb", "Sb", "Sb", "Sb", "Sb", "Sb", "Sb", "Sb", "Sb", "Sb", "Sb", "Sb", "Sb"], "positions_A": [[-48.312, 4.07, 22.434], [-46.351, 6.289, 25.373], [-48.301, 4.517, 24.996], [-46.293, 6.661, 22.803], [-44.37, 4.088, 22.491], [-42.384, 6.307, 25.397], [-44.338, 4.535, 25.052], [-42.345, 6.666, 22.816], [-40.415, 4.094, 22.519], [-38.413, 6.315, 25.395], [-40.382, 4.548, 25.074], [-38.406, 6.675, 22.803], [-36.43, 4.091, 22.517], [-34.446, 6.305, 25.4], [-36.438, 4.546, 25.069], [-34.465, 6.671, 22.813], [-32.45, 4.097, 22.515], [-30.482, 6.287, 25.404], [-32.489, 4.531, 25.079], [-30.526, 6.66, 22.831], [-28.497, 4.093, 22.479], [-26.525, 6.273, 25.37], [-28.525, 4.516, 25.053], [-26.574, 6.656, 22.809], [-24.542, 4.073, 22.414], [-22.58, 6.266, 25.331], [-24.557, 4.506, 24.987], [-22.59, 6.654, 22.77], [-20.582, 4.059, 22.397], [-18.633, 6.271, 25.34], [-20.591, 4.505, 24.961], [-18.594, 6.654, 22.776], [-27.318, -0.0, 19.257], [-22.778, 0.009, 19.242], [-18.219, 0.013, 19.261], [-13.675, 0.008, 19.289], [-9.149, -0.003, 19.305], [-4.653, -0.011, 19.292], [-0.156, -0.008, 19.275], [-2.745, 2.158, 19.221], [-29.925, 2.162, 19.223], [-25.414, 2.17, 19.218], [-20.876, 2.177, 19.204], [-16.317, 2.18, 19.189], [-11.772, 2.174, 19.191], [-7.243, 2.164, 19.208], [-25.086, 2.175, 16.278], [-20.561, 2.175, 16.278], [-16.036, 2.175, 16.278], [-11.511, 2.175, 16.278], [-6.986, 2.175, 16.278], [-2.461, 2.175, 16.278], [-29.611, 2.175, 16.278], [-0.515, 0.0, 16.261], [-27.664, 0.0, 16.261], [-23.139, 0.0, 16.261], [-18.614, 0.0, 16.261], [-14.089, 0.0, 16.261], [-9.564, 0.0, 16.261], [-5.04, 0.0, 16.261], [-23.022, 0.0, 13.178], [-18.497, 0.0, 13.178], [-13.972, 0.0, 13.178], [-9.448, 0.0, 13.178], [-4.923, 0.0, 13.178], [-0.398, 0.0, 13.178], [-27.547, 0.0, 13.178], [-30.126, 2.175, 13.102], [-25.601, 2.175, 13.102], [-21.076, 2.175, 13.102], [-16.551, 2.175, 13.102], [-12.026, 2.175, 13.102], [-7.501, 2.175, 13.102], [-2.976, 2.175, 13.102], [-20.959, 2.175, 9.959], [-16.434, 2.175, 9.959], [-11.909, 2.175, 9.959], [-7.384, 2.175, 9.959], [-2.859, 2.175, 9.959], [-30.009, 2.175, 9.959], [-25.484, 2.175, 9.959], [-28.062, 0.0, 9.946], [-23.537, 0.0, 9.946], [-19.012, 0.0, 9.946], [-14.487, 0.0, 9.946], [-9.962, 0.0, 9.946], [-5.437, 0.0, 9.946], [-0.912, 0.0, 9.946], [-18.895, 0.0, 7.041], [-14.37, 0.0, 7.041], [-9.845, 0.0, 7.041], [-5.32, 0.0, 7.041], [-0.795, 0.0, 7.041], [-27.945, 0.0, 7.041], [-23.42, 0.0, 7.041], [-25.998, 2.175, 7.0], [-21.473, 2.175, 7.0], [-16.948, 2.175, 7.0], [-12.423, 2.175, 7.0], [-7.898, 2.175, 7.0], [-3.374, 2.175, 7.0], [-30.523, 2.175, 7.0]]}, "structure_after_dft": {"cell_A": [[0.0, 4.351, 0.0], [-31.675, 0.0, 0.0], [0.0, 0.0, 32.404]], "symbols": ["Sn", "Sn", "S", "S", "Sn", "Sn", "S", "S", "Sn", "Sn", "S", "S", "Sn", "Sn", "S", "S", "Sn", "Sn", "S", "S", "Sn", "Sn", "S", "S", "Sn", "Sn", "S", "S", "Sn", "Sn", "S", "S", "Sb", "Sb", "Sb", "Sb", "Sb", "Sb", "Sb", "Sb", "Sb", "Sb", "Sb", "Sb", "Sb", "Sb", "Sb", "Sb", "Sb", "Sb", "Sb", "Sb", "Sb", "Sb", "Sb", "Sb", "Sb", "Sb", "Sb", "Sb", "Sb", "Sb", "Sb", "Sb", "Sb", "Sb", "Sb", "Sb", "Sb", "Sb", "Sb", "Sb", "Sb", "Sb", "Sb", "Sb", "Sb", "Sb", "Sb", "Sb", "Sb", "Sb", "Sb", "Sb", "Sb", "Sb", "Sb", "Sb", "Sb", "Sb", "Sb", "Sb", "Sb", "Sb", "Sb", "Sb", "Sb", "Sb", "Sb", "Sb", "Sb", "Sb"], "positions_A": [[-48.253, 4.069, 22.389], [-46.34, 6.26, 25.365], [-48.295, 4.502, 24.945], [-46.244, 6.66, 22.809], [-44.311, 4.106, 22.502], [-42.38, 6.292, 25.436], [-44.326, 4.519, 25.064], [-42.3, 6.677, 22.865], [-40.373, 4.128, 22.583], [-38.426, 6.314, 25.489], [-40.376, 4.541, 25.143], [-38.382, 6.697, 22.909], [-36.43, 4.14, 22.629], [-34.466, 6.308, 25.53], [-36.438, 4.551, 25.189], [-34.483, 6.704, 22.96], [-32.508, 4.138, 22.611], [-30.492, 6.283, 25.491], [-32.493, 4.545, 25.17], [-30.579, 6.698, 22.94], [-28.584, 4.106, 22.488], [-26.527, 6.263, 25.356], [-28.531, 4.528, 25.046], [-26.626, 6.685, 22.812], [-24.598, 4.064, 22.344], [-22.576, 6.25, 25.253], [-24.565, 4.511, 24.898], [-22.604, 6.67, 22.706], [-20.569, 4.049, 22.307], [-18.625, 6.245, 25.273], [-20.594, 4.499, 24.86], [-18.564, 6.658, 22.723], [-27.286, 0.002, 19.211], [-22.778, 0.011, 19.198], [-18.263, 0.012, 19.205], [-13.728, 0.007, 19.229], [-9.192, 0.001, 19.244], [-4.666, -0.003, 19.246], [-0.136, -0.005, 19.231], [-2.776, 2.163, 19.213], [-29.926, 2.161, 19.209], [-25.407, 2.167, 19.19], [-20.9, 2.175, 19.175], [-16.382, 2.178, 19.175], [-11.843, 2.174, 19.184], [-7.303, 2.168, 19.2], [-25.086, 2.175, 16.267], [-20.561, 2.175, 16.267], [-16.036, 2.175, 16.267], [-11.511, 2.175, 16.267], [-6.986, 2.175, 16.267], [-2.461, 2.175, 16.267], [-29.611, 2.175, 16.267], [-0.515, 0.0, 16.253], [-27.664, 0.0, 16.253], [-23.139, 0.0, 16.253], [-18.614, 0.0, 16.253], [-14.089, 0.0, 16.253], [-9.564, 0.0, 16.253], [-5.04, 0.0, 16.253], [-23.022, 0.0, 13.156], [-18.497, 0.0, 13.156], [-13.972, 0.0, 13.156], [-9.448, 0.0, 13.156], [-4.923, 0.0, 13.156], [-0.398, 0.0, 13.156], [-27.547, 0.0, 13.156], [-30.126, 2.175, 13.07], [-25.601, 2.175, 13.07], [-21.076, 2.175, 13.07], [-16.551, 2.175, 13.07], [-12.026, 2.175, 13.07], [-7.501, 2.175, 13.07], [-2.976, 2.175, 13.07], [-20.959, 2.175, 9.945], [-16.434, 2.175, 9.945], [-11.909, 2.175, 9.945], [-7.384, 2.175, 9.945], [-2.859, 2.175, 9.945], [-30.009, 2.175, 9.945], [-25.484, 2.175, 9.945], [-28.062, 0.0, 9.97], [-23.537, 0.0, 9.97], [-19.012, 0.0, 9.97], [-14.487, 0.0, 9.97], [-9.962, 0.0, 9.97], [-5.437, 0.0, 9.97], [-0.912, 0.0, 9.97], [-18.895, 0.0, 7.072], [-14.37, 0.0, 7.072], [-9.845, 0.0, 7.072], [-5.32, 0.0, 7.072], [-0.795, 0.0, 7.072], [-27.945, 0.0, 7.072], [-23.42, 0.0, 7.072], [-25.998, 2.175, 6.988], [-21.473, 2.175, 6.988], [-16.948, 2.175, 6.988], [-12.423, 2.175, 6.988], [-7.898, 2.175, 6.988], [-3.374, 2.175, 6.988], [-30.523, 2.175, 6.988]]}}], "notes_on_the_results": {"notes": ["in the first cell, the slab no longer has its crystal's structure, since two of its planes that were built 0.21 Å apart have changed places, and lie 0.22 Å apart", "in the second cell, the slab no longer has its crystal's structure, since two of its planes that were built 0.21 Å apart are now nearly level (0.03 Å apart)"]}, "run_times": ["starting structure from the learned potential PET-MAD, 2 runs (88 to 102 atoms): 35 to 37 s each on 16 vCPUs (AMD EPYC).", "r²SCAN+rVV10 relaxation in our DFT code (88 atoms): 4,661 s on 16 vCPUs (AMD EPYC).", "r²SCAN+rVV10 single point in our DFT code, 2 runs (88 to 102 atoms): 166 to 214 s each on 60 vCPUs (AMD EPYC, Intel Xeon).", "r²SCAN+rVV10 single points on the whole and its two parts in our DFT code (88 atoms): 1,959 s on 16 vCPUs (Intel Xeon).", "r²SCAN+rVV10 relaxation in our DFT code (102 atoms): 564 s on 60 vCPUs (AMD EPYC).", "r²SCAN+rVV10 single points on the whole and its two parts in our DFT code (102 atoms): 395 s on 60 vCPUs (AMD EPYC)."]}